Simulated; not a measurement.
{"material": "amorphous Si₉₂Mg₈ oxide", "family": "silicate glasses and oxynitrides", "design": {"base": "Si", "second": "Mg", "second_percent": 8, "third": null, "third_percent": 0, "fourth": null, "fourth_percent": 0, "nitrogen": 0}, "nominal_atomic_percent": {"Mg": 2.74, "O": 65.75, "Si": 31.51}, "method": "The learned potential PET-MAD-S 1.6 cooled 6 melts of about 100 atoms (starting temperature 4200 to 4500 K) at 92 to 99 K/ps, with its pressure corrected to DFT's, to 45% of their starting temperature, and then to 300 K in a few ps. r²SCAN+rVV10 then relaxed each glass's atoms and volume at 0 K. Springs kept the hot anions from pairing. So fast a quench leaves more disorder than a real glass has, and the composition may really crystallise or unmix. VASP then calculated the cells in r²SCAN+rVV10 at one k-point, without spin. A learned potential proposes how the ions follow a strain or a field, and directions in which it slides are pinned. That can leave one cell's modulus a fifth too high. The moduli are Voigt's averages, an upper bound. Neighbours are counted within 1.32 times the cation's usual distance to its three nearest anions, and their means are over the cations. The mean bond length averages each kind of bond's median. The formation energy is from the elements' crystals and molecules, with no correction. The electrons' responses are plain r²SCAN's. The spectrum is of independent electrons on a finer mesh, with the empty bands raised by HSE06's shift. Tauc's line is fitted where α is 30,000 to 200,000 per cm, and no gap is given where it ends well below the cells' lowest transitions. The index is at 633 nm, from ε∞ in a finite field, with that spectrum's dispersion.", "check_against_measurements": {"summary": "Against measurements on dense films and bulk glasses of oxides and oxynitrides, this method's mean error, and its root-mean-square error in a change, were: density 1% low and 5% (45 cases); Young's modulus 18% low and 21% (29 cases); index 1% high and 3% (34 cases); dielectric constant κ 3% low and 37% (76 cases); Tauc gap 13% low and 23% (31 cases, and 1 with no value). Over amorphous materials of all sorts, they were 1% high and 2% for 50 bond lengths, and 1% high and 13% for 53 coordination numbers. No formation energy or thermal conductivity was compared.", "properties": {"density": {"bar": "met", "least_change_taken_as_resolved": "12%"}, "Young's modulus": {"bar": "missed, with an error in a change of 21% (23% among films), against a bar of 11% and 64% for predicting no change", "least_change_taken_as_resolved": "26%"}, "refractive index": {"bar": "missed, with an error in a change of 4.1% among films, against a bar of 3.5% and 19% for predicting no change", "least_change_taken_as_resolved": "7%"}, "dielectric constant κ": {"bar": "missed, with an error in a change of 37% (45% among films), against a bar of 15% and 90% for predicting no change", "least_change_taken_as_resolved": "57%"}, "Tauc gap": {"bar": "missed, with an error in a change of 23%, against a bar of 9% and 39% for predicting no change", "least_change_taken_as_resolved": "26%"}, "mean bond length": {"bar": "missed, with an error in a change of 2.7% among films, against a bar of 2% and 22% for predicting no change", "least_change_taken_as_resolved": "4%"}, "mean coordination number": {"bar": "missed, with an error in a change of 13% (15% among films), against a bar of 10% and 69% for predicting no change", "least_change_taken_as_resolved": "17%"}}}, "density_g_per_cm3": {"mean": 2.287, "standard_error": 0.049, "cells": 6}, "youngs_modulus_gpa": {"mean": 71.259, "standard_error": 4.69, "cells": 6}, "refractive_index": {"mean": 1.484, "standard_error": 0.012, "cells": 4}, "static_dielectric_constant": {"mean": 4.27, "standard_error": 0.145, "cells": 4}, "tauc_gap_ev": {"mean": 7.344, "standard_error": 0.078, "cells": 4}, "mean_coordination": {"mean": 4.024, "standard_error": 0.018, "cells": 6}, "mean_bond_length_angstrom": {"mean": 1.653, "standard_error": 0.005, "cells": 6}, "formation_energy_ev_per_atom": {"mean": -2.96, "standard_error": 0.008, "cells": 6}, "neighbours": {"Mg": {"O": {"number": 4.25, "median_distance_angstrom": 2.021}}, "O": {"Mg": {"number": 0.173, "median_distance_angstrom": 2.021}, "Si": {"number": 1.921, "median_distance_angstrom": 1.62}}, "Si": {"O": {"number": 4.005, "median_distance_angstrom": 1.62}}}, "spectrum": {"note": "Near and below the gap it includes the defect states that so fast a quench leaves.", "photon_energy_ev": [6.3, 6.8, 7.3, 7.8, 8.3, 8.8, 9.3, 9.8, 10.3], "epsilon_2": [0.008, 0.031, 0.048, 0.079, 0.146, 0.272, 0.446, 0.753, 1.012]}, "notes_on_the_results": {"remarks": ["HSE06's highest filled and lowest empty levels at Γ, which may be a defect's, lie 6.11, 6.12, 5.58, 5.76 eV apart in the cells. It puts the six levels on each side of the gap 1.11 eV further apart, on average, than r²SCAN does.", "Tauc's line is fitted to the cells' mean r²SCAN spectrum of independent electrons, raised by that much, where α is 30,000 to 200,000 cm⁻¹. α first reaches 10,000 cm⁻¹ at 7.20 eV and 100,000 cm⁻¹ at 9.20 eV.", "The cells' own indices are 1.508, 1.486, 1.451, 1.490, and those cells' mean density is 2.307 g/cm³."]}, "run_times": ["melt and quench on the learned potential PET-MAD-S 1.6, 6 runs (99 to 102 atoms): 3,268 to 7,168 s each on 4 vCPUs (AMD EPYC, Intel Xeon).", "r²SCAN+rVV10 relaxation in VASP, 6 runs (99 to 102 atoms): 235 to 478 s each on 16 vCPUs (AMD EPYC, Intel Xeon).", "r²SCAN response to a field in VASP, 4 runs (99 to 102 atoms): 782 to 1,574 s each on 16 vCPUs (AMD EPYC, Intel Xeon).", "r²SCAN+rVV10 force constants in VASP, 4 runs (99 to 102 atoms): 446 to 664 s each on 16 vCPUs (AMD EPYC, Intel Xeon).", "r²SCAN+rVV10 elastic constants in VASP, 6 runs (99 to 102 atoms): 618 to 1,216 s each on 16 vCPUs (AMD EPYC, Intel Xeon).", "HSE06 levels in VASP, 4 runs (99 to 102 atoms): 133 to 177 s each on 16 vCPUs (AMD EPYC, Intel Xeon).", "r²SCAN optical spectrum in VASP, 4 runs (99 to 102 atoms): 366 to 615 s each on 16 vCPUs (AMD EPYC, Intel Xeon).", "r²SCAN response to a field in VASP (again, by damped steps, as the Born charges had missed their sum rule), 2 runs (99 to 102 atoms): 1,035 to 1,550 s each on 16 vCPUs (Intel Xeon)."]}